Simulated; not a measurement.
{"formula": "ZnTe", "space_group": "F-43m", "property": "the elastic constants, and the bulk, shear and Young's moduli", "method": {"name": "small strains, starting from the crystal as relaxed in r²SCAN+rVV10", "program": "our DFT code", "run_in": "r²SCAN+rVV10", "as_run": ["Our DFT code strained the relaxed crystal, in r²SCAN+rVV10."], "in_general": "The cell is strained slightly along each independent direction, its atoms are relaxed, and the elastic constants are read from the stresses, in the ground state's own method and magnetic order. The moduli are Hill's means for a dense polycrystal at 0 K. They say how a perfect crystal gives at first, and nothing of when it yields or breaks. Our DFT code, VASP or ABINIT gives the forces and stresses, and our own scripts fit the constants to them. Outside our DFT code they also relax the atoms, and they correct VASP's stress for its cutoff."}, "notes": ["Our DFT code strained the relaxed crystal, in r²SCAN+rVV10."], "values": {"bulk_modulus_in_GPa": 52, "shear_modulus_in_GPa": 25, "Young's_modulus_in_GPa": 65}, "structure": {"cell": {"a": 6.082}, "sites": [["Zn", "4a", 0, 0, 0], ["Te", "4c", 0.25, 0.25, 0.25]], "relaxed_in": "r²SCAN+rVV10", "starting_structure": "a measured one from the Crystallography Open Database"}, "notes_on_the_results": {"notes": ["Elastic constants in GPa (atoms relaxed under strains of about 1%): C₁₁ = 73.7, C₁₂ = 41.4, C₄₄ = 34.0.", "A polycrystal, by Hill's mean: bulk modulus 52.2 GPa, shear modulus 25.2 GPa, Young's modulus 65.1 GPa, Poisson's ratio 0.29."]}, "run_times": {"this_calculation": ["Our DFT code, r²SCAN+rVV10 relaxation in a fixed cell for the elastic constants, 2 runs (2 atoms, 7×7×7 k-mesh, 3 steps): 14 to 37 s each on 4 vCPUs (Intel Xeon)."]}}